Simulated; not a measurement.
{"formula": "Mg2CdSnCl8", "space_group": "P2/m", "property": "relaxed structure and formation energy", "method": {"name": "r²SCAN+rVV10", "program": "dft"}, "notes": ["A learned potential took the relaxation's first steps, and DFT finished it. No distortion of lower symmetry was looked for, except any that an order of spins or orbitals brings, so the crystal may be unstable against one.", "The values with spin–orbit coupling rest on a further run, with no atom moved. All the others leave it out.", "The hull is built from a list of measured and predicted phases of these elements, in the same method. Most of those were relaxed by a learned potential and then loosely by DFT, which in a few left the potential's cell as it was.", "A label such as Cl1 counts that element's sites, in the structure's order.", "The formation energy is relative to hcp Mg, hcp Cd, grey Sn and Cl₂ molecules.", "Our list of phases has no other structure of this formula, so none was compared.", "The gap of a halide in r²SCAN+rVV10 is typically 25 to 35% too narrow, by our tests."], "structure": {"cell": {"a": 5.962, "b": 7.723, "c": 6.293, "beta": 90.44}, "sites": [["Mg", "2i", 0, 0.2432, 0], ["Cd", "1g", 0.5, 0, 0.5], ["Sn", "1h", 0.5, 0.5, 0.5], ["Cl", "2m", 0.2322, 0, 0.8459], ["Cl", "2n", 0.2209, 0.5, 0.8603], ["Cl", "4o", 0.2417, 0.2339, 0.3275]], "relaxed_in": "r²SCAN+rVV10", "before_relaxation": {"source": "a calculated one from the Alexandria database", "space_group": "P2/m", "cell": {"a": 6.137, "b": 7.853, "c": 6.38, "beta": 90.41}, "sites": [["Mg", "2i", 0, 0.243, 0], ["Cd", "1g", 0.5, 0, 0.5], ["Sn", "1h", 0.5, 0.5, 0.5], ["Cl", "2m", 0.2159, 0, 0.8371], ["Cl", "2n", 0.2052, 0.5, 0.8479], ["Cl", "4o", 0.258, 0.2349, 0.3165]]}}, "values": {"formation_energy_eV_per_atom": -1.719, "energy_above_hull_meV_per_atom": 57, "cohesive_energy_eV_per_atom": 3.3, "band_gap_eV": 3.13, "gap_is_direct": false, "least_direct_gap_eV": 3.67, "density_g_per_cm3": 3.23, "volume_Å3_per_atom": 24.15, "magnetic_order": "none", "formation_energy_with_spin_orbit_eV_per_atom": -1.716, "band_gap_with_spin_orbit_eV": 3.12, "least_direct_gap_with_spin_orbit_eV": 3.65, "dimensions_of_bonding": 3, "is_polar": false, "nearest_neighbours_Å": {"Mg–Cl": 2.51, "Cd–Cl": 2.6, "Sn–Cl": 2.78}, "neighbours": {"Mg": "6 Cl (2 at 2.51, 2 at 2.53 and 2 at 2.54 Å) [MgCl₆ octahedron, angles 77 to 99°]", "Cd": "6 Cl (4 at 2.60 and 2 at 2.71 Å) [CdCl₆ octahedron]", "Sn": "6 Cl (4 at 2.78 and 2 at 2.82 Å) [SnCl₆ octahedron, angles 85 to 95°]", "Cl1": "2 Mg at 2.53 Å and 1 Cd at 2.71 Å", "Cl2": "2 Mg at 2.54 Å (103° apart) and 1 Sn at 2.82 Å", "Cl3": "1 Mg at 2.51 Å, 1 Cd at 2.60 Å and 1 Sn at 2.78 Å"}, "shortest_distances_of_other_pairs_Å": {"Mg–Mg": 3.76, "Cd–Sn": 3.86}, "lowest_mixture_of_other_formulas": [{"formula": "MgCl2", "space_group": "R-3m", "share_of_atoms": 0.5, "formation_energy_eV_per_atom": -2.229, "structure_is_from": "the Materials Project"}, {"formula": "CdCl2", "space_group": "R-3m", "share_of_atoms": 0.25, "formation_energy_eV_per_atom": -1.429, "structure_is_from": "the Materials Project"}, {"formula": "SnCl2", "space_group": "Pnma", "share_of_atoms": 0.25, "formation_energy_eV_per_atom": -1.218, "structure_is_from": "the Materials Project"}], "energy_above_that_mixture_meV_per_atom": 57}, "notes_on_the_results": {"notes": ["Through its 6 Cl, Mg shares edges with 2 Mg, and corners with 4 Cd and 4 Sn. Through its 6 Cl, Cd shares edges with 2 Sn, and corners with 8 Mg. Through its 6 Cl, Sn shares edges with 2 Cd, and corners with 8 Mg.", "No moments survive from a start with parallel spins.", "The band gap is indirect, from the zone-boundary point k = (0.5, 0.5, 0) to Γ. The least direct gap lies at a point near k = (0.23, 0.01, −0.23). Here k is in the reciprocal axes of the conventional cell."], "on_the_method": {"known_error": "On compounds with a large volume per atom in our tests, it missed measured formation enthalpies by 0.06 eV per atom and volumes by 1.7% on average. Its competing phases and elements may have used any of our builds. Put on one zero, their energies agreed within 0.13 meV per atom in nine of ten, but about one magnetic run in fifty ended in another state."}}, "run_times": {"relaxation_and_ground_state": ["The learned potential PET-MAD, first guess at the structure, which DFT may not use (12 atoms): 15 s on 4 vCPUs (AMD EPYC).", "r²SCAN+rVV10 single point, 2 runs (12 atoms): 9 s (24 k-points) and 36 s (36 k-points, spin-polarised) on 4 vCPUs (Intel Xeon).", "r²SCAN+rVV10 single point (12 atoms, 144 k-points): 9 s on 16 vCPUs (Intel Xeon).", "r²SCAN+rVV10 relaxation (12 atoms, 36 k-points, 6 steps): 8 s on 16 vCPUs (Intel Xeon).", "r²SCAN+rVV10 single point with band energies, 2 runs (12 atoms, 36 k-points): 6 s (bands at 36 k-points) and 10 s (bands at 98 k-points) on 16 vCPUs (Intel Xeon).", "r²SCAN+rVV10 single point with band energies (12 atoms, 36 k-points, bands at 25 k-points): 19 s on 4 vCPUs (Intel Xeon).", "r²SCAN+rVV10+SOC single point with band energies (12 atoms, 24 k-points, bands at 15 k-points): 13 s on 16 vCPUs (Intel Xeon).", "Together these used 18 vCPU-minutes."]}}